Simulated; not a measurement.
{"title": "the dangling bond of (*Si)₂(*SiCl)Si• taking F from IF₅, on Si(100)-(2×1), with one Cl on each dimer atom", "sort": "a dangling bond's halogenation", "process": "chemical etching, by neutral molecules or atoms in a vacuum, with no ions, light or solvent", "equation": "(*Si)₂(*SiCl)Si• + IF₅(g) → (*Si)₂(*SiCl)SiF + IF₄(g)", "notation": "A star marks an atom that is bound to the rest of the solid, a dot a dangling bond, and (g) one molecule or atom in the gas.", "surface": "Si(100)-(2×1), with one Cl on each dimer atom. On the reacting Si atom, Cl was taken off, which leaves a dangling bond.", "molecules": ["IF₅, iodine pentafluoride"], "series": [{"series": "A dangling bond takes a halogen from a molecule (the surface: Si(100)-(2×1), with one Cl on each dimer atom; the site: 1; the atom's end groups: none; the atom's bonds to the solid: 3)", "what_changes": "the etchant", "here": "IF₅"}, {"series": "A dangling bond takes a halogen from a molecule (the etchant: IF₅; the atom's end groups: none; the atom's bonds to the solid: 3)", "what_changes": "the surface and its site", "here": "Si(100)-(2×1), with one Cl on each dimer atom; site 1; (*Si)₂(*SiCl)Si"}], "method": {"slab": "The slab was cut from the bulk crystal, with 7 atomic layers and an H-capped back. The lowest 2 layers and their H are held. For this record DFT relaxed all but the 32 held atoms of the slab's 79 (Si₅₆H₁₆Cl₇), in a periodic cell of 10.87 by 10.87 Å at 90° (1.18 nm²) that is 27.5 Å high.", "dft": "Plane-wave PAW DFT, with a cutoff of 570 eV (around which the plane waves fade out), a 2×2 mesh of k-points shifted from Γ by 0.5 and 0.5 of a step, Gaussian smearing of 0.01 eV and a dipole correction. Each gas is one molecule in a box, at the same cutoff. Structures were converged on r²SCAN+rVV10's own forces, to 0.03 eV/Å unless a doubt says otherwise, by our optimiser, in which a learned potential only chooses the next point. Each energy is then a single point with a search for lower electronic states, magnetic ones included. The values in HSE06-D3(BJ), rev-vdW-DF2 and RPBE are such single points on r²SCAN+rVV10's structures, and not those methods' own minima or saddles. RPBE has no dispersion term, so can put a state that dispersion binds, as it does a large adsorbed molecule, far too high.", "search": "Paths were searched with the potential PET-MAD (PET-MAD-S 1.6, learned from r²SCAN without spin), with D3(BJ) added. From 2 choices of reacting atoms it relaxed 80 poses with the bonds half made, tried to climb from 16 of them to saddles, and drove the bonds from 10 other starts, and found 10 paths, repeats included. One of the lowest paths was then tried in DFT. Each saddle has a negative curvature in DFT, and was followed down on both sides. A lower path, or another reaction altogether, may exist. Any barrier between the gas and the path's start wasn't searched for in DFT. Beside those counts, a second search from 40 new starts, with another learned potential, offered DFT no further path. The lowest product was also sought by a second search, from new starts.", "clusters": "A value “on a cluster” is the slab's in HSE06-D3(BJ), plus the named method's less HSE06-D3(BJ)'s on H9F5ISi4, which is cut from each structure around the reacting atoms, with H on its 9 cut bonds. A gas is its own cluster. Those runs are the DFT code's, all-electron and scalar-relativistic, with the functionals in x2c-TZVPPall with added diffuse functions, and with no counterpoise correction. CCSD(T) is on restricted Hartree–Fock orbitals, with a frozen core and frozen natural orbitals, in x2c-TZVPPall, and MP2 adds the step to x2c-QZVPPall with diffuse functions, without extrapolating. Whatever the cluster leaves out, such as most of a molecule's binding by dispersion, stays the hybrid's. As a test of the cut, the change from r²SCAN+rVV10 to HSE06-D3(BJ) in the reaction energy differs by 0.08 eV between cluster and slab, or 5% of that value.", "zero_point_terms": "They are harmonic, from the vibrations of 10 atoms at and around the reacting bonds, with all the others held.", "warnings": "The optimiser's points go through the program's interface for dynamics, which can warn of a trajectory's energy whenever the search jumps to an unrelated structure. A real change of electronic state at a given structure shows against its single point, and is then listed as a doubt."}, "known_errors": ["For five abstractions of H from silanes and germane by H or Br atoms in the gas, whose measured activation energies are 0.03 to 0.22 eV, r²SCAN+rVV10 and HSE06-D3(BJ) gave no barrier, and CCSD(T) on r²SCAN+rVV10's paths was 67% too low, so all missed our mark.", "In a random 44 steps with a whole barrier, a harder search from another seed moved that by a mean 0.04 eV (3%), and lowered no highest saddle by over 0.05 eV, but in two it found only a barrier 0.3 or 0.5 eV (5 or 48%) higher. Of eight with a partial or stray path, it lowered one by 1.05 eV (75% of those barriers' mean). Of 11 with no barrier, it gave a saddle in one. ", "Energies are electronic ones, extrapolated to no smearing, with no zero-point, thermal or entropy terms and no spin–orbit coupling. They hold for this slab and coverage, and the slab's size wasn't varied for this case."], "doubts": ["Semilocal DFT spreads an unpaired electron too widely, which usually lowers a radical's barriers, and can remove them.", "Some of these results are doubtful; see the notes after them."], "reacting_bonds": {"mechanism_searched": "The reacting Si atom takes F from the molecule, whose rest leaves as a radical.", "site_and_mechanism": "directly", "bonds_to_form": ["Si49–F85"], "bonds_to_break": ["F85–I80"]}, "outcome": "One saddle was found on the path. The step's largest rise is from the path's end to the products apart.", "values": [{"quantity": "barrier", "definition": "The energy of the saddle less that of the path's start.", "eV": {"r²SCAN+rVV10": 0.09, "CCSD(T) on a cluster": 0.54, "HSE06-D3(BJ)": 0.18, "rev-vdW-DF2": -0.11, "RPBE": -0.02, "ωB97M-V on a cluster": 0.36}, "agreement": "The slab's 3 methods with dispersion disagree on the sign, and span 0.29 eV.", "zero_point_term_to_add_eV": {"r²SCAN+rVV10": -0.05}}, {"quantity": "saddle's energy from the gas", "definition": "The energy of the saddle less that of the reactants apart. It's negative where the saddle lies below the gas's level.", "eV": {"r²SCAN+rVV10": -0.18, "CCSD(T) on a cluster": 0.28, "HSE06-D3(BJ)": -0.11, "rev-vdW-DF2": -0.34, "RPBE": 0.19, "ωB97M-V on a cluster": 0.09}, "agreement": "The slab's 3 methods with dispersion agree on the sign, and span 0.23 eV, or 128% of r²SCAN+rVV10's value. RPBE, without dispersion, has the opposite sign to r²SCAN+rVV10. CCSD(T) on a cluster has the opposite sign to r²SCAN+rVV10. ωB97M-V on a cluster has the opposite sign to r²SCAN+rVV10.", "zero_point_term_to_add_eV": {"r²SCAN+rVV10": -0.04}}, {"quantity": "reverse barrier", "definition": "The energy of the saddle less that of the path's end.", "eV": {"r²SCAN+rVV10": 1.89, "CCSD(T) on a cluster": 2.24, "HSE06-D3(BJ)": 1.96, "rev-vdW-DF2": 1.89, "RPBE": 2.04, "ωB97M-V on a cluster": 2.27}, "agreement": "The slab's 3 methods with dispersion span 0.07 eV, or 4% of r²SCAN+rVV10's value.", "zero_point_term_to_add_eV": {"r²SCAN+rVV10": -0.01}}, {"quantity": "largest rise", "definition": "Each method's own largest rise from one state to a later one, between the reactants and the products, among the states that it calculated. In r²SCAN+rVV10 it's from the path's end to the products apart.", "eV": {"r²SCAN+rVV10": 0.36, "CCSD(T) on a cluster": 0.54, "HSE06-D3(BJ)": 0.35, "rev-vdW-DF2": 0.32, "RPBE": 0.21, "ωB97M-V on a cluster": 0.36}, "agreement": "The slab's 3 methods with dispersion span 0.04 eV, or 11% of r²SCAN+rVV10's value.", "zero_point_term_to_add_eV": {"r²SCAN+rVV10": -0.01}}, {"quantity": "adsorption energy", "definition": "The energy of the path's start less that of the reactants apart. It's negative where the gas binds, before it reacts. Only places near the reacting sites were searched.", "eV": {"r²SCAN+rVV10": -0.28, "CCSD(T) on a cluster": -0.26, "HSE06-D3(BJ)": -0.3, "rev-vdW-DF2": -0.23, "RPBE": 0.21, "ωB97M-V on a cluster": -0.27}, "agreement": "The slab's 3 methods with dispersion agree on the sign, and span 0.07 eV, or 25% of r²SCAN+rVV10's value. RPBE, without dispersion, has the opposite sign to r²SCAN+rVV10.", "zero_point_term_to_add_eV": {"r²SCAN+rVV10": 0.01}}, {"quantity": "reaction energy", "definition": "The energy of the products apart less that of the reactants apart. It's negative where the step releases energy. The surface after was relaxed from this path's end, and may not be in its lowest form.", "eV": {"r²SCAN+rVV10": -1.72, "CCSD(T) on a cluster": -1.63, "HSE06-D3(BJ)": -1.72, "rev-vdW-DF2": -1.91, "RPBE": -1.94, "ωB97M-V on a cluster": -1.81}, "agreement": "The slab's 3 methods with dispersion agree on the sign, and span 0.19 eV, or 11% of r²SCAN+rVV10's value. RPBE, without dispersion, has the same sign as r²SCAN+rVV10.", "zero_point_term_to_add_eV": {"r²SCAN+rVV10": -0.03}}, {"quantity": "reaction energy before anything leaves", "definition": "The energy of the path's end less that of the reactants apart.", "eV": {"r²SCAN+rVV10": -2.07, "CCSD(T) on a cluster": -1.96, "HSE06-D3(BJ)": -2.07, "rev-vdW-DF2": -2.23, "RPBE": -1.85, "ωB97M-V on a cluster": -2.18}, "agreement": "The slab's 3 methods with dispersion agree on the sign, and span 0.16 eV, or 8% of r²SCAN+rVV10's value. RPBE, without dispersion, has the same sign as r²SCAN+rVV10.", "zero_point_term_to_add_eV": {"r²SCAN+rVV10": -0.03}}, {"quantity": "desorption energy of what leaves", "definition": "The energy of the products apart less that of the path's end. It includes the surface's relaxation afterwards, and no barrier to it was searched for.", "eV": {"r²SCAN+rVV10": 0.36, "CCSD(T) on a cluster": 0.33, "HSE06-D3(BJ)": 0.35, "rev-vdW-DF2": 0.32, "RPBE": -0.09, "ωB97M-V on a cluster": 0.36}, "agreement": "The slab's 3 methods with dispersion agree on the sign, and span 0.04 eV, or 11% of r²SCAN+rVV10's value. RPBE, without dispersion, has the opposite sign to r²SCAN+rVV10.", "zero_point_term_to_add_eV": {"r²SCAN+rVV10": -0.01}}], "rate_constants": {"about": "log₁₀ of rates in s⁻¹ over one saddle at one site, by harmonic transition-state theory. Each takes its method's energies, and r²SCAN+rVV10's quantum vibrations of the atoms that the zero-point terms cover, with those under 50 cm⁻¹ raised to that. The spread is that of the methods with dispersion. It isn't the whole error, since tunnelling, other paths, anharmonic motion and the other atoms' entropy are left out. None is given where a barrier is too low for the theory, or from a molecule that the method binds by under 3kT. They haven't been checked against measurements, and aren't rates of growth or etching.", "tables": [{"of": "From the gas over the saddle. It's for a free site and an ideal gas at 1 Torr, and holds while adsorbed molecules mostly desorb again. None is given where they would mostly fill the site.", "rates": [{"celsius": 25, "log10_per_second": {"r²SCAN+rVV10": null, "CCSD(T) on a cluster": -3.1, "HSE06-D3(BJ)": 3.5, "rev-vdW-DF2": null, "RPBE": -1.6, "ωB97M-V on a cluster": 0.0}}, {"celsius": 250, "log10_per_second": {"r²SCAN+rVV10": 3.6, "CCSD(T) on a cluster": -0.8, "HSE06-D3(BJ)": 3.0, "rev-vdW-DF2": null, "RPBE": 0.1, "ωB97M-V on a cluster": 1.0}}, {"celsius": 600, "log10_per_second": {"r²SCAN+rVV10": 3.3, "CCSD(T) on a cluster": 0.7, "HSE06-D3(BJ)": 2.9, "rev-vdW-DF2": 4.2, "RPBE": 1.2, "ωB97M-V on a cluster": 1.7}, "spread_in_decades": 3.5}]}, {"of": "From the path's start over the saddle. The molecule can desorb instead, so this doesn't rank gases by how readily they react. Another stretch of the step rises by more than this barrier, so the whole step can be slower.", "rates": [{"celsius": 25, "log10_per_second": {"r²SCAN+rVV10": null, "CCSD(T) on a cluster": 4.5, "HSE06-D3(BJ)": 10.5, "rev-vdW-DF2": null, "RPBE": null, "ωB97M-V on a cluster": 7.5}}, {"celsius": 250, "log10_per_second": {"r²SCAN+rVV10": null, "CCSD(T) on a cluster": 8.3, "HSE06-D3(BJ)": 11.7, "rev-vdW-DF2": null, "RPBE": null, "ωB97M-V on a cluster": 10.0}}, {"celsius": 600, "log10_per_second": {"r²SCAN+rVV10": null, "CCSD(T) on a cluster": 10.3, "HSE06-D3(BJ)": null, "rev-vdW-DF2": null, "RPBE": null, "ωB97M-V on a cluster": 11.3}}]}, {"of": "Backwards from the path's end over the saddle. The molecule can desorb instead, so this doesn't rank gases by how readily they react.", "rates": [{"celsius": 25, "log10_per_second": {"r²SCAN+rVV10": -19.7, "CCSD(T) on a cluster": -25.6, "HSE06-D3(BJ)": -20.9, "rev-vdW-DF2": -19.8, "RPBE": null, "ωB97M-V on a cluster": -26.1}, "spread_in_decades": 6.4}, {"celsius": 250, "log10_per_second": {"r²SCAN+rVV10": -6.1, "CCSD(T) on a cluster": -9.4, "HSE06-D3(BJ)": -6.8, "rev-vdW-DF2": -6.1, "RPBE": null, "ωB97M-V on a cluster": -9.7}, "spread_in_decades": 3.6}, {"celsius": 600, "log10_per_second": {"r²SCAN+rVV10": 1.2, "CCSD(T) on a cluster": -0.8, "HSE06-D3(BJ)": 0.8, "rev-vdW-DF2": 1.2, "RPBE": null, "ωB97M-V on a cluster": -1.0}, "spread_in_decades": 2.2}]}]}, "notes": ["Where two minima follow each other on the path, the saddle between them wasn't located. They can differ in conformation or in bonding.", "A separate search over sites and conformers found no product of this equation alone that lies more than 0.05 eV below this path's.", "In the potential, 10 of the 10 paths that were found reached the product with no saddle.", "HSE06-D3(BJ)'s values, and those on a cluster that build on them, are less sure, since the program warned of the saddle (dispersion reference change)."], "states": {"about": "All of these are r²SCAN+rVV10's, unless a key names another method. An atom's number is its place in the cell, and a bonded neighbour is any atom within about 1.3 times the sum of the covalent radii, which at a saddle can be a mere contact. Energies count from the surface before the step, with any arriving gas far away. An imaginary wavenumber is from DFT's curvature along a direction that the optimiser's model gave, so its size is a lower limit. Bader's charges are left out where their basins were doubtful, and on a slab with covalent bonds between like atoms, where their signs can mislead. Löwdin's are on another scale, and are too positive by the electrons that their orbitals miss, as their mean shows. Atoms' moments are Hirshfeld's. A slab's gap and edges are those of the whole thin slab at its k-points, surface states and underside included, so they aren't the material's own. Those points omit Γ, so they can overstate even the slab's gap, and serve only to compare states. Where a molecule has no bound empty level, its LUMO is a state of its box. The dipole is the whole cell's, and is positive where its positive end is on top.", "in_order": [{"state": "the surface before the step", "is": "a minimum", "bonded_neighbours_Å": {"Si49": "Si41 2.34, Si48 2.34, Si52 2.40"}, "loewdin_charges_e": {"Si49": 0.06, "mean of all atoms": 0.04}, "moments_muB": {"cell": 1.0, "Si49": 0.6}, "gap_eV": {"r²SCAN+rVV10": 1.13, "HSE06-D3(BJ)": 1.47}, "band_edges_from_the_vacuum_eV": {"r²SCAN+rVV10": {"highest_filled": -6.07, "lowest_empty": -4.94}, "HSE06-D3(BJ)": {"highest_filled": -6.31, "lowest_empty": -4.85}}, "dipole_e_Å": -0.62}, {"state": "the arriving gas", "is": "a molecule of IF₅", "lengths_Å": {"F85–I80": 1.83}, "bonded_neighbours_Å": {"I80": "F85 1.83, F83 1.89, F81 1.89, F82 1.89, F84 1.89", "F85": "I80 1.83"}, "loewdin_charges_e": {"I80": 2.84, "F85": -0.44, "mean of all atoms": 0.07}, "homo_lumo_gap_eV": {"r²SCAN+rVV10": 6.28, "HSE06-D3(BJ)": 7.36}}, {"state": "the path's start", "is": "a minimum", "energy_eV": -0.28, "lengths_Å": {"Si49–F85": 3.53, "F85–I80": 1.83}, "bonded_neighbours_Å": {"Si49": "Si48 2.34, Si41 2.34, Si52 2.40", "I80": "F85 1.83, F81 1.89, F83 1.89, F82 1.89, F84 1.90", "F85": "I80 1.83"}, "loewdin_charges_e": {"Si49": 0.06, "I80": 2.83, "F85": -0.44, "mean of all atoms": 0.04}, "moments_muB": {"cell": 1.0, "Si49": 0.57}, "gap_eV": {"r²SCAN+rVV10": 1.09, "HSE06-D3(BJ)": 1.44}, "dipole_e_Å": -0.34}, {"state": "intermediate 1", "is": "a minimum", "energy_eV": -0.26, "lengths_Å": {"Si49–F85": 2.92, "F85–I80": 1.84}}, {"state": "the saddle", "is": "a saddle", "energy_eV": -0.18, "lengths_Å": {"Si49–F85": 2.38, "F85–I80": 1.95}, "angles_deg": {"I80–F85–Si49": 172}, "imaginary_wavenumber_per_cm": 281, "bonded_neighbours_Å": {"Si49": "Si41 2.33, Si48 2.33, Si52 2.39", "I80": "F83 1.90, F81 1.91, F84 1.91, F82 1.91, F85 1.95", "F85": "I80 1.95"}, "loewdin_charges_e": {"Si49": 0.18, "I80": 2.68, "F85": -0.46, "mean of all atoms": 0.04}, "moments_muB": {"cell": 1.0, "Si49": 0.4, "I80": 0.14}, "gap_eV": {"r²SCAN+rVV10": 0.75, "HSE06-D3(BJ)": 1.04}, "dipole_e_Å": -0.31}, {"state": "the path's end", "is": "a minimum", "energy_eV": -2.07, "lengths_Å": {"Si49–F85": 1.62, "F85–I80": 2.93}, "bonded_neighbours_Å": {"Si49": "F85 1.62, Si41 2.35, Si48 2.35, Si52 2.42", "I80": "F83 1.94, F81 1.94, F84 1.94, F82 1.94", "F85": "Si49 1.62"}, "loewdin_charges_e": {"Si49": 0.68, "I80": 2.27, "F85": -0.48, "mean of all atoms": 0.04}, "moments_muB": {"cell": 1.0, "I80": 0.52, "F81": 0.11, "F83": 0.11, "F82": 0.11}, "gap_eV": {"r²SCAN+rVV10": 0.17, "HSE06-D3(BJ)": 0.66}, "dipole_e_Å": -0.49}, {"state": "the surface after the step", "is": "a minimum", "lengths_Å": {"Si49–F85": 1.6}, "bonded_neighbours_Å": {"Si49": "F85 1.60, Si41 2.36, Si48 2.36, Si52 2.42", "F85": "Si49 1.60"}, "loewdin_charges_e": {"Si49": 0.71, "F85": -0.46, "mean of all atoms": 0.04}, "gap_eV": {"r²SCAN+rVV10": 1.49, "HSE06-D3(BJ)": 1.94}, "band_edges_from_the_vacuum_eV": {"r²SCAN+rVV10": {"highest_filled": -6.27, "lowest_empty": -4.78}, "HSE06-D3(BJ)": {"highest_filled": -6.61, "lowest_empty": -4.67}}, "dipole_e_Å": -0.69}, {"state": "the leaving gas", "is": "a molecule of IF₄", "bonded_neighbours_Å": {"I80": "F83 1.93, F81 1.93, F84 1.93, F82 1.93"}, "loewdin_charges_e": {"I80": 2.27, "mean of all atoms": 0.07}, "moments_muB": {"molecule": 1.0, "I80": 0.53, "F81": 0.12, "F82": 0.12, "F83": 0.12}, "homo_lumo_gap_eV": {"r²SCAN+rVV10": 1.65, "HSE06-D3(BJ)": 2.65}}]}, "structures": {"about": "Positions in Å of the reacting groups and the atoms that hold them, with the vacuum along +z. The minima and saddles are r²SCAN+rVV10's. The slab is periodic in its plane, so two bonded atoms may be printed a cell apart.", "the path's start": "Si41 4.14 6.73 13.73; Si48 1.43 4.02 13.73; Si49 3.25 4.91 14.91; Si52 4.95 3.21 14.93; I80 2.74 4.97 19.32; F81 4.07 4.37 20.52; F82 3.05 6.74 19.91; F83 2.84 3.31 18.43; F84 1.83 5.68 17.82; F85 4.20 5.33 18.28", "the saddle": "Si41 4.14 6.74 13.72; Si48 1.41 4.01 13.72; Si49 3.24 4.91 14.84; Si52 4.93 3.22 14.93; I80 2.69 5.46 19.09; F81 4.59 5.44 18.97; F82 2.71 7.33 18.71; F83 2.70 3.56 18.96; F84 0.82 5.45 18.70; F85 2.83 5.32 17.15", "the path's end": "Si41 4.15 6.74 13.70; Si48 1.42 4.01 13.70; Si49 3.22 4.93 14.89; Si52 4.93 3.23 14.94; I80 2.68 5.48 19.32; F81 4.61 5.47 19.11; F82 2.69 7.39 18.99; F83 2.69 3.55 19.10; F84 0.78 5.48 18.97; F85 2.80 5.35 16.39"}, "notes_on_the_results": {"doubts": ["The program warned of the electronic state or energy of the path's end (unconfirmed state)."]}, "run_times": ["r²SCAN+rVV10 relaxation, with the learned potential PET-MAD choosing the steps, 5 runs (79 to 80 atoms): 58 to 140 s each on 16 vCPUs (AMD EPYC).", "r²SCAN+rVV10 single point, with a search for lower electronic states, 9 runs (79 to 85 atoms): 53 to 281 s each on 16 vCPUs (AMD EPYC, Intel Xeon).", "search for the step's paths with the learned potential PET-MAD and D3(BJ) (85 atoms): 965 s on 16 vCPUs (Intel Xeon).", "starts for a second search with the learned potential PET-MAD and D3(BJ) (85 atoms): 264 s on 8 vCPUs (AMD EPYC).", "searches for saddles and their ends with a learned potential, and not DFT (85 atoms): 37 s on one shared H100.", "r²SCAN+rVV10 relaxation of a molecule in the DFT code, with the learned potential PET-MAD choosing the steps, 3 runs (5 to 6 atoms): 25 to 137 s each on 8 vCPUs (AMD EPYC).", "r²SCAN+rVV10 single point of a molecule in the DFT code, with a search for lower electronic states, 3 runs (5 to 6 atoms): 19 to 62 s each on 8 vCPUs (AMD EPYC).", "r²SCAN+rVV10 search for saddles and their ends in the DFT code, with the learned potential PET-MAD choosing the steps (85 atoms): 1,035 s on 16 vCPUs (AMD EPYC).", "search for the lowest product with the learned potential PET-MAD and D3(BJ) (85 atoms): 150 s on 16 vCPUs (AMD EPYC).", "first guesses at the step's saddles with the learned potential PET-MAD and D3(BJ) (85 atoms): 228 s on 16 vCPUs (AMD EPYC).", "relaxations with a learned potential, and not DFT (80 atoms): 4 s on one shared H100.", "checks of the proposed structures with the learned potential PET-MAD and D3(BJ) (85 atoms): 35 s on 8 vCPUs (AMD EPYC).", "rev-vdW-DF2 single point of a molecule in the DFT code, with a search for lower electronic states, 2 runs (5 to 6 atoms): 14 to 36 s each on 8 vCPUs (AMD EPYC).", "RPBE single point of a molecule in the DFT code, with a search for lower electronic states, 2 runs (5 to 6 atoms): 8 to 27 s each on 8 vCPUs (AMD EPYC).", "HSE06-D3(BJ) single point of a molecule in the DFT code, with a search for lower electronic states (6 atoms): 21 s on 8 vCPUs (AMD EPYC).", "HSE06-D3(BJ) single point of a molecule in the DFT code, with a search for lower electronic states (5 atoms): 8 s on one H200.", "rev-vdW-DF2 single point, with a search for lower electronic states (79 atoms): 52 s on 16 vCPUs (AMD EPYC).", "RPBE single point, with a search for lower electronic states (79 atoms): 74 s on 16 vCPUs (AMD EPYC).", "HSE06-D3(BJ) single point, with a search for lower electronic states (79 atoms): 19 s on one H200.", "rev-vdW-DF2 single points on 4 structures in the DFT code, with a search for lower electronic states (85 atoms): 387 s on 16 vCPUs (AMD EPYC).", "RPBE single points on 4 structures in the DFT code, with a search for lower electronic states (85 atoms): 286 s on 16 vCPUs (AMD EPYC).", "HSE06-D3(BJ) single points on 4 structures in the DFT code, with a search for lower electronic states (85 atoms): 118 s on one H200.", "r²SCAN+rVV10 force constants by finite differences in the DFT code, 5 runs (79 to 85 atoms): 287 to 1,123 s each on 16 vCPUs (AMD EPYC).", "r²SCAN+rVV10 force constants by finite differences in the DFT code, 2 runs (5 to 6 atoms): 153 to 276 s each on 8 vCPUs (AMD EPYC).", "single points of a molecule or a capped cluster in HSE06-D3(BJ), ωB97M-V, r²SCAN+rVV10, in a triple-zeta basis, in the DFT code, 7 runs (5 to 19 atoms): 6 to 49 s each on 8 vCPUs (AMD EPYC).", "CCSD(T) of a molecule or a capped cluster in a triple-zeta basis, with MP2 in a quadruple-zeta one, in the DFT code, 3 runs (5 to 14 atoms): 39 to 157 s each on 8 vCPUs (AMD EPYC).", "CCSD(T) of a molecule or a capped cluster in a triple-zeta basis, with MP2 in a quadruple-zeta one, in the DFT code (6 atoms): 22 s on 16 vCPUs (AMD EPYC).", "CCSD(T) of a molecule or a capped cluster in a triple-zeta basis, with MP2 in a quadruple-zeta one, in the DFT code, 3 runs (19 atoms): 133 to 398 s each on 32 vCPUs (AMD EPYC, Intel Xeon)."]}